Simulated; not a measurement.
{"formula": "YAl3N4", "space_group": "Cm", "property": "a dopant's or impurity's charge states, levels and formation energy", "of": {"defect": "interstitial C"}, "series": ["Guests between the atoms in YAl3N4 (Cm)", "C between the atoms in different crystals"], "results": {"r²SCAN": {"method": {"name": "r²SCAN supercell at one k-point, searched from several starting structures in PBEsol, with more supplied afterwards, corrected for its size, and set against HSE06's band edges, with the energies of the states that are stable or nearly so from a larger supercell of 144 atoms", "program": "VASP 6.6.1 for the supercells and the alignment of the band edges, and our DFT code for the host's permittivities, gap in HSE06 and competing phases, with our own scripts for the search, the relaxations and the size correction", "known_error": "As it's run here, against 10 measured levels of interstitials (all in Si or Ge), this method was 0.08 eV off on average, or 7% of the gap (18% at worst), where guessing mid-gap is 27% off. Any that it didn't find in the gap (2) count as at its edge. That passed our mark. The tests of the method as it's run here weren't blind: the calculation, and our rules for which values count, were refined after results on those cases had been seen, though nothing was fitted to them. Formation energies were checked only for 8 interstitial 3d metals in Si, and were 0.43 eV (16%) from measured ones on average, and mostly too low.", "formation_energies": "They are VASP's, all lowered by 0.02 eV, which is our DFT code's difference from it on single points at a charge of +1, each with its own elements. That is because VASP's PAW files here are lighter."}, "values": {"host_band_gap_in_HSE06_eV": 3.71, "stable_charges": [4, 2, 1, 0, -1, -2], "transition_levels": [{"charges": "+4/+2", "above_valence_band_eV": 1.08, "below_conduction_band_eV": 2.63}, {"charges": "+2/+1", "above_valence_band_eV": 1.83, "below_conduction_band_eV": 1.88}, {"charges": "+1/0", "above_valence_band_eV": 2.46, "below_conduction_band_eV": 1.25}, {"charges": "0/-1", "above_valence_band_eV": 2.62, "below_conduction_band_eV": 1.09}, {"charges": "-1/-2", "above_valence_band_eV": 3.1, "below_conduction_band_eV": 0.61}], "formation_energy_with_fermi_level_at_valence_band_top_eV": {"+4": -3.25, "+3": -1.76, "+2": -1.09, "+1": 0.74, "0": 3.21, "-1": 5.83, "-2": 8.93}, "formation_energy_with_fermi_level_in_mid_gap_eV": 2.6, "growth_for_these_energies": {"favours_the_defect": "most", "chemical_potentials_from_elements_at_0_K_eV": {"C": 0.0}, "in_equilibrium_with": ["elemental C"]}, "unpaired_electrons": {"+4": 0, "+2": 0, "+1": 1, "0": 2, "-1": 1, "-2": 0}, "capture_of_a_carrier": {"charge_before": 2, "captures": "electron", "zero_phonon_line_eV": 1.88, "relaxation_energy_eV": 1.52, "mean_phonon_energy_meV": null, "huang_rhys_factor": null, "classical_barrier_to_nonradiative_capture_eV": null, "emission_peak_if_radiative_eV": null, "emission_width_at_300_K_eV": null}}, "bader_charges": {"method": "Bader's partition of r²SCAN's density in our DFT code, on VASP's structures and spins, in units of e. They are usually much smaller than formal charges.", "by_the_cell's_charge": {"+4": {"guest": 1.32, "nearest_neighbours": [{"element": "N", "count": 3, "mean_charge": -1.76, "in_the_perfect_crystal": -2.24}]}, "+2": {"guest": 0.46, "nearest_neighbours": [{"element": "N", "count": 2, "mean_charge": -1.81, "in_the_perfect_crystal": -2.27}]}, "+1": {"guest": -0.15, "nearest_neighbours": [{"element": "N", "count": 1, "mean_charge": -1.62, "in_the_perfect_crystal": -2.46}]}, "0": {"guest": -0.8, "nearest_neighbours": [{"element": "N", "count": 1, "mean_charge": -1.66, "in_the_perfect_crystal": -2.46}]}, "−1": {"guest": -1.43, "nearest_neighbours": [{"element": "N", "count": 1, "mean_charge": -1.65, "in_the_perfect_crystal": -2.46}]}, "−2": {"guest": -1.87, "nearest_neighbours": [{"element": "N", "count": 1, "mean_charge": -1.82, "in_the_perfect_crystal": -2.46}]}}}, "second_code": {"method": "Our DFT code repeated the stable states in r²SCAN as single points on VASP's structures and spins, with its own PAW files and its own energies of the elements. It then searched each for a lower electronic state, with the spin free and the atoms held. The structures, the band edges, any change in a larger supercell and any hydrogen-like estimate are taken from the first calculation, so those aren't checked.", "levels_above_valence_band": {"(+4/+2)": {"VASP_eV": 1.08, "dft_eV": 1.1, "difference_as_percent_of_the_gap": 0.6}, "(+2/+1)": {"VASP_eV": 1.83, "dft_eV": 1.86, "difference_as_percent_of_the_gap": 0.6}, "(+1/0)": {"VASP_eV": 2.46, "dft_eV": 2.47, "difference_as_percent_of_the_gap": 0.2}, "(0/−1)": {"VASP_eV": 2.62, "dft_eV": 2.64, "difference_as_percent_of_the_gap": 0.6}, "(−1/−2)": {"VASP_eV": 3.1, "dft_eV": 3.1, "difference_as_percent_of_the_gap": 0.0}}, "formation_energy_from_the_elements_in_mid_gap": {"VASP_eV": 2.62, "dft_eV": 2.6, "difference_as_percent": -0.6}, "search_by_charge": {"+4": "It found no state more than 0.05 eV lower.", "+2": "It found no state more than 0.05 eV lower.", "+1": "It found no state more than 0.05 eV lower.", "0": "It found no state more than 0.05 eV lower.", "−1": "It found no state more than 0.05 eV lower.", "−2": "It found no state more than 0.05 eV lower."}}, "g0w0": {"method": "Our DFT code ran G₀W₀ from r²SCAN, without spin–orbit coupling, on the host's own cell, with a k-mesh of 4×3×4, and on the defect's closed shells, with the supercell's 72 sites and one k-point. A closed shell's quasiparticle gives the level with the atoms held, and our own code corrects that for the cell's size, taking its charge as a point. VASP's energy of the relaxation that follows is added where an electron leaves, and subtracted where one arrives. A level that takes several electrons at once is the mean of its steps. These levels weren't converged in the cell's size or checked against measurements, and a d or f level can depend strongly on the functional from which G₀W₀ starts.", "host's_gap_eV": 4.09, "levels": {"(+4/+2)": {"r²SCAN's_level_as_percent_of_HSE06's_gap": 29, "G₀W₀'s_level_above_its_valence_band_eV": 0.97, "as_percent_of_its_gap": 24, "steps": [{"from_charge": 4, "to_charge": 3, "G₀W₀'s_level_with_the_atoms_held_eV": 2.57, "r²SCAN's_relaxation_energy_eV": 0.58, "change_in_a_larger_supercell_eV": -0.39}, {"from_charge": 2, "to_charge": 3, "G₀W₀'s_level_with_the_atoms_held_eV": -0.68, "r²SCAN's_relaxation_energy_eV": 1.48, "change_in_a_larger_supercell_eV": -0.47}]}, "(+2/+1)": {"r²SCAN's_level_as_percent_of_HSE06's_gap": 49, "G₀W₀'s_level_above_its_valence_band_eV": 1.98, "as_percent_of_its_gap": 48, "steps": [{"from_charge": 2, "to_charge": 1, "G₀W₀'s_level_with_the_atoms_held_eV": 3.5, "r²SCAN's_relaxation_energy_eV": 1.52}]}, "(−1/−2)": {"r²SCAN's_level_as_percent_of_HSE06's_gap": 84, "G₀W₀'s_level_above_its_valence_band_eV": 3.15, "as_percent_of_its_gap": 77, "steps": [{"from_charge": -2, "to_charge": -1, "G₀W₀'s_level_with_the_atoms_held_eV": 2.37, "r²SCAN's_relaxation_energy_eV": 0.66, "change_in_a_larger_supercell_eV": 0.12}]}}}}, "HSE06": {"method": {"name": "HSE06 supercell at one k-point, with the atoms relaxed from where r²SCAN left them after a search in PBEsol, and from the structures that were supplied afterwards, and corrected for its size, with r²SCAN's changes of energy in a larger supercell of 144 atoms", "program": "Our DFT code, after the semilocal runs in VASP 6.6.1, with our own scripts for the search, the relaxations and the size correction", "known_error": "As it's run here, against 9 measured levels of interstitials (all in Si or Ge), this method was 0.13 eV off on average, or 12% of the gap (28% at worst), where guessing mid-gap is 26% off. Any that it didn't find in the gap (2) count as at its edge. That missed our pass mark, since it lacked over a fifth of the levels. It gave no value for 1 more. The tests of the method as it's run here weren't blind: the calculation, and our rules for which values count, were refined after results on those cases had been seen, though nothing was fitted to them."}, "values": {"host_band_gap_eV": 3.73, "stable_charges": [4, 2, 1, 0, -1, -2], "transition_levels": [{"charges": "+4/+2", "above_valence_band_eV": 1.2, "below_conduction_band_eV": 2.53}, {"charges": "+2/+1", "above_valence_band_eV": 1.85, "below_conduction_band_eV": 1.88}, {"charges": "+1/0", "above_valence_band_eV": 2.53, "below_conduction_band_eV": 1.2}, {"charges": "0/-1", "above_valence_band_eV": 2.57, "below_conduction_band_eV": 1.16}, {"charges": "-1/-2", "above_valence_band_eV": 3.02, "below_conduction_band_eV": 0.71}], "capture_of_a_carrier": {"charge_before": 2, "captures": "electron", "zero_phonon_line_eV": 1.88, "relaxation_energy_eV": 1.53, "mean_phonon_energy_meV": null, "huang_rhys_factor": null, "classical_barrier_to_nonradiative_capture_eV": null, "emission_peak_if_radiative_eV": null, "emission_width_at_300_K_eV": null}}}, "DD-RSH-CAM": {"method": {"name": "DD-RSH-CAM supercell at one k-point, with the atoms relaxed from where r²SCAN left them after a search in PBEsol, and from the structures that were supplied afterwards, and corrected for its size, with r²SCAN's changes of energy in a larger supercell of 144 atoms", "program": "Our DFT code, after the semilocal runs in VASP 6.6.1, with our own scripts for the search, the relaxations and the size correction", "known_error": "As it's run here, against 9 measured levels of interstitials (all in Si or Ge), this method was 0.23 eV off on average, or 20% of the gap (54% at worst), and mostly too high, where guessing mid-gap is 26% off. Any that it didn't find in the gap (2) count as at its edge. That missed our pass mark, since it lacked over a fifth of the levels. It gave no value for 1 more. The tests of the method as it's run here weren't blind: the calculation, and our rules for which values count, were refined after results on those cases had been seen, though nothing was fitted to them."}, "values": {"host_band_gap_eV": 4.26, "stable_charges": [4, 2, 1, 0, -1, -2], "transition_levels": [{"charges": "+4/+2", "above_valence_band_eV": 1.72, "below_conduction_band_eV": 2.54}, {"charges": "+2/+1", "above_valence_band_eV": 2.13, "below_conduction_band_eV": 2.13}, {"charges": "+1/0", "above_valence_band_eV": 3.11, "below_conduction_band_eV": 1.15}, {"charges": "0/-1", "above_valence_band_eV": 3.12, "below_conduction_band_eV": 1.14}, {"charges": "-1/-2", "above_valence_band_eV": 3.56, "below_conduction_band_eV": 0.7}], "capture_of_a_carrier": {"charge_before": 1, "captures": "hole", "zero_phonon_line_eV": 2.13, "relaxation_energy_eV": 0.99, "mean_phonon_energy_meV": null, "huang_rhys_factor": null, "classical_barrier_to_nonradiative_capture_eV": null, "emission_peak_if_radiative_eV": 1.14, "emission_width_at_300_K_eV": null}}}}, "agreement": "The functionals r²SCAN, HSE06 and DD-RSH-CAM agree that this defect can turn positive (a donor level) or negative (an acceptor level), and that it is stable at a charge of +4, +2, +1, 0, −1 and −2. A level counts here however deep it is, and needn't dope the crystal. Of the levels that can be compared, (+4/+2) differs most: r²SCAN, HSE06 and DD-RSH-CAM put it 29%, 32% and 40% of the way up their gaps, and differ by 11% of the gap. These results aren't independent: they share the structures that were supplied, the hybrids otherwise start from r²SCAN's structures and spins, or from each other's, and try no other charge, and r²SCAN takes HSE06's band edges.", "formation_energy_from_the_elements_in_mid_gap": {"about": "The guest comes from its element at 0 K, and any atom that it replaces returns to its own, so no compound limits their chemical potentials. The Fermi level is in the middle of HSE06's gap, and each method has its own lowest charge there. The elements have r²SCAN's structures and magnetic orders in each method, but for weak moments and moves worth under 0.05 eV, and any change that r²SCAN found in a larger supercell is added in each. Unless it's noted otherwise, the r²SCAN and rev-vdW-DF2 values are VASP's, shifted by our DFT code's difference from it on single points in r²SCAN. The HSE06 value comes from the same code and supercells as its levels, with no dispersion forces. The rev-vdW-DF2 value comes from single points in VASP on r²SCAN's structures and spins, at each charge within 0.5 eV of the lowest in r²SCAN. HSE06's and rev-vdW-DF2's formation energies haven't been checked against measurements. The charge in mid-gap is +1 in r²SCAN, +1 in HSE06, +2 in rev-vdW-DF2.", "r²SCAN": {"program": "VASP, shifted towards our DFT code", "charge": 1, "energy_eV": 2.6}, "HSE06": {"program": "our DFT code", "charge": 1, "energy_eV": 2.61, "by_charge_with_fermi_level_at_valence_band_top_eV": {"+4": -3.51, "+2": -1.11, "+1": 0.74, "0": 3.27, "−1": 5.84, "−2": 8.86}}, "rev-vdW-DF2": {"program": "VASP, shifted towards our DFT code", "charge": 2, "energy_eV": 2.7}, "agreement": {"on_the_sign": "they agree", "spread_eV": 0.1, "spread_as_percent_of_the_mean_size": 4}}, "explaining_quantities": {"about": "These are for the first supercell, and the charges that came out stable, except those whose energy is only an estimate. Each functional relaxes from the last one's structure, and stops once it's predicted to gain under 8 meV more (16 in r²SCAN, after its first step), so distances may be a few hundredths of an Å off its own minimum, or still the last one's. One k-point can split bonds that should be equal, by as much as 6% for a soft centre in a narrow gap, and so a splitting of that size doesn't show a real distortion. A guest's move off its site may be false too. Orbitals are Kohn–Sham ones at the supercell's one k-point, which misses the band edges, and count from that functional's own valence-band top with no correction for the cell's charge, so they aren't transition levels. The nearest atoms needn't all be bonded.", "host_band_edges_on_r²SCAN's_structure_with_the_mean_potentials_aligned": {"r²SCAN": {"valence_band_top_eV": 0.0, "conduction_band_bottom_eV": 2.99}, "HSE06": {"valence_band_top_eV": -0.67, "conduction_band_bottom_eV": 3.04}}, "host_static_permittivity_in_r²SCAN_principal_values": [9.7, 9.8, 11.6], "r²SCAN": {"moments_and_shares": "within VASP's atomic spheres", "by_charge": {"+4": {"nearest_atoms_Å": {"N": [1.37, 1.37, 1.45], "Y": [2.65]}, "largest_move_of_a_host_atom_Å": 2.24, "the_cell's_moment_μB": 0, "highest_filled_orbital": {"eV": -0.05, "percent_on_the_guest": 0}, "lowest_empty_orbital": {"eV": 2.7, "percent_on_the_guest": 22}}, "+2": {"nearest_atoms_Å": {"N": [1.33, 1.37], "Al": [1.96, 2.66]}, "largest_move_of_a_host_atom_Å": 1.04, "the_cell's_moment_μB": 0, "highest_filled_orbital": {"eV": 0.03, "percent_on_the_guest": 12}, "lowest_empty_orbital": {"eV": 2.86, "percent_on_the_guest": 33}}, "+1": {"nearest_atoms_Å": {"N": [1.23, 2.97], "Al": [2.05, 2.06]}, "largest_move_of_a_host_atom_Å": 0.94, "the_cell's_moment_μB": 1, "moment_on_the_guest_μB": 0.12, "highest_filled_orbital": {"eV": 1.29, "percent_on_the_guest": 25}, "lowest_empty_orbital": {"eV": 2.67, "percent_on_the_guest": 34}}, "0": {"nearest_atoms_Å": {"N": [1.32], "Al": [2.1, 2.11, 2.32]}, "largest_move_of_a_host_atom_Å": 1.07, "the_cell's_moment_μB": 2, "moment_on_the_guest_μB": 0.33, "highest_filled_orbital": {"eV": 0.86, "percent_on_the_guest": 23}, "lowest_empty_orbital": {"eV": 2.24, "percent_on_the_guest": 27}}, "-1": {"nearest_atoms_Å": {"N": [1.4], "Al": [2.07, 2.09, 2.09]}, "largest_move_of_a_host_atom_Å": 1.17, "the_cell's_moment_μB": 1, "moment_on_the_guest_μB": 0.12, "highest_filled_orbital": {"eV": 1.28, "percent_on_the_guest": 24}, "lowest_empty_orbital": {"eV": 2.19, "percent_on_the_guest": 17}}, "-2": {"nearest_atoms_Å": {"N": [1.5], "Al": [2.03, 2.04, 2.04]}, "largest_move_of_a_host_atom_Å": 1.26, "the_cell's_moment_μB": 0, "highest_filled_orbital": {"eV": 1.59, "percent_on_the_guest": 18}, "lowest_empty_orbital": {"eV": 3.79, "percent_on_the_guest": 1}}}}, "HSE06": {"moments_and_shares": "Hirshfeld's and Voronoi's, in our DFT code", "by_charge": {"+4": {"nearest_atoms_Å": {"N": [1.37, 1.37, 1.44], "Y": [2.65]}, "largest_move_of_a_host_atom_Å": 2.24, "the_cell's_moment_μB": 0, "highest_filled_orbital": {"eV": -0.04, "percent_on_the_guest": 0}, "lowest_empty_orbital": {"eV": 3.63, "percent_on_the_guest": 17}}, "+2": {"nearest_atoms_Å": {"N": [1.33, 1.36], "Al": [1.96, 2.66]}, "largest_move_of_a_host_atom_Å": 1.05, "the_cell's_moment_μB": 0, "highest_filled_orbital": {"eV": 0.09, "percent_on_the_guest": 15}, "lowest_empty_orbital": {"eV": 3.83, "percent_on_the_guest": 33}}, "+1": {"nearest_atoms_Å": {"N": [1.23, 2.96], "Al": [2.06, 2.07]}, "largest_move_of_a_host_atom_Å": 0.93, "the_cell's_moment_μB": 1, "moment_on_the_guest_μB": 0.24, "highest_filled_orbital": {"eV": 1.49, "percent_on_the_guest": 30}, "lowest_empty_orbital": {"eV": 3.75, "percent_on_the_guest": 22}}, "0": {"nearest_atoms_Å": {"N": [1.32], "Al": [2.11, 2.11, 2.33]}, "largest_move_of_a_host_atom_Å": 1.06, "the_cell's_moment_μB": 2, "moment_on_the_guest_μB": 0.59, "highest_filled_orbital": {"eV": 1.07, "percent_on_the_guest": 36}, "lowest_empty_orbital": {"eV": 3.19, "percent_on_the_guest": 32}}, "-1": {"nearest_atoms_Å": {"N": [1.4], "Al": [2.07, 2.09, 2.09]}, "largest_move_of_a_host_atom_Å": 1.17, "the_cell's_moment_μB": 1, "moment_on_the_guest_μB": 0.23, "highest_filled_orbital": {"eV": 1.44, "percent_on_the_guest": 31}, "lowest_empty_orbital": {"eV": 3.13, "percent_on_the_guest": 21}}, "-2": {"nearest_atoms_Å": {"N": [1.51], "Al": [2.03, 2.03, 2.04]}, "largest_move_of_a_host_atom_Å": 1.27, "the_cell's_moment_μB": 0, "highest_filled_orbital": {"eV": 1.68, "percent_on_the_guest": 24}, "lowest_empty_orbital": {"eV": 4.56, "percent_on_the_guest": 2}}}}, "DD-RSH-CAM": {"moments_and_shares": "Hirshfeld's and Voronoi's, in our DFT code", "by_charge": {"+4": {"nearest_atoms_Å": {"N": [1.36, 1.36, 1.43], "Y": [2.65]}, "largest_move_of_a_host_atom_Å": 2.24, "the_cell's_moment_μB": 0, "highest_filled_orbital": {"eV": -0.04, "percent_on_the_guest": 0}, "lowest_empty_orbital": {"eV": 4.43, "percent_on_the_guest": 15}}, "+2": {"nearest_atoms_Å": {"N": [1.33, 1.36], "Al": [1.97, 2.65]}, "largest_move_of_a_host_atom_Å": 1.06, "the_cell's_moment_μB": 0, "highest_filled_orbital": {"eV": 0.16, "percent_on_the_guest": 16}, "lowest_empty_orbital": {"eV": 4.65, "percent_on_the_guest": 30}}, "+1": {"nearest_atoms_Å": {"N": [1.22, 2.95], "Al": [2.06, 2.07]}, "largest_move_of_a_host_atom_Å": 0.95, "the_cell's_moment_μB": 1, "moment_on_the_guest_μB": 0.23, "highest_filled_orbital": {"eV": 1.53, "percent_on_the_guest": 31}, "lowest_empty_orbital": {"eV": 4.59, "percent_on_the_guest": 33}}, "0": {"nearest_atoms_Å": {"N": [1.31], "Al": [2.11, 2.11, 2.34]}, "largest_move_of_a_host_atom_Å": 1.06, "the_cell's_moment_μB": 2, "moment_on_the_guest_μB": 0.58, "highest_filled_orbital": {"eV": 1.2, "percent_on_the_guest": 38}, "lowest_empty_orbital": {"eV": 4.04, "percent_on_the_guest": 31}}, "-1": {"nearest_atoms_Å": {"N": [1.39], "Al": [2.07, 2.09, 2.1]}, "largest_move_of_a_host_atom_Å": 1.17, "the_cell's_moment_μB": 1, "moment_on_the_guest_μB": 0.22, "highest_filled_orbital": {"eV": 1.62, "percent_on_the_guest": 32}, "lowest_empty_orbital": {"eV": 4.01, "percent_on_the_guest": 19}}, "-2": {"nearest_atoms_Å": {"N": [1.51], "Al": [2.04, 2.04, 2.04]}, "largest_move_of_a_host_atom_Å": 1.27, "the_cell's_moment_μB": 0, "highest_filled_orbital": {"eV": 1.82, "percent_on_the_guest": 25}, "lowest_empty_orbital": {"eV": 5.19, "percent_on_the_guest": 2}}}}}, "structure": {"host": {"relaxed_in": "r²SCAN", "relaxed_by": "our DFT code", "cell": {"a": 11.845, "b": 3.271, "c": 5.736, "beta": 118.34}, "sites": [["Y", "2a", 0, 0, 0], ["Al", "2a", 0.2359, 0, 0.8852], ["Al", "2a", 0.4979, 0, 0.4855], ["Al", "2a", 0.7508, 0, 0.414], ["N", "2a", 0.053, 0, 0.6809], ["N", "2a", 0.3036, 0, 0.2896], ["N", "2a", 0.5731, 0, 0.2669], ["N", "2a", 0.7878, 0, 0.784]], "starting_structure": "an ordered model of a disordered alloy, made by putting other elements into a structure from the Materials Project or the Crystallography Open Database and relaxing it with the learned potential PET-OMat"}, "defect_in_r²SCAN": {"supercell_vectors_Å": [[0.0, -9.812, 0.0], [9.133, 0.0, 5.029], [-8.634, -4.906, 5.067]], "the_16_nearest_atoms_from_the_guest_by_charge_Å": {"+4": [["N", -0.31, -1.16, 0.66], ["N", -0.3, 1.17, 0.66], ["N", 0.58, 0.0, -1.33], ["Y", -2.53, 0.0, 0.79], ["Al", 2.53, 0.0, -0.83], ["N", 2.45, 0.0, 1.09], ["Al", -0.79, 1.6, 2.48], ["Al", -0.79, -1.6, 2.48], ["Al", 1.97, 1.64, 1.87], ["Al", 1.98, -1.64, 1.88], ["N", -2.83, 0.0, -1.49], ["Y", -0.73, -3.12, -0.31], ["Y", -0.73, 3.12, -0.31], ["Al", 0.61, 1.65, -2.76], ["Al", 0.61, -1.65, -2.76], ["N", -1.49, 0.0, 3.09]], "+2": [["N", -0.87, 0.0, -1.0], ["N", -0.34, -0.01, 1.32], ["Al", 1.73, 0.0, -0.92], ["Al", -2.66, 0.0, -0.2], ["Al", -0.94, 1.77, 1.78], ["Al", -0.94, -1.78, 1.78], ["Y", 1.8, 0.0, 2.12], ["N", 1.9, 1.76, -1.52], ["N", 1.9, -1.76, -1.52], ["N", -2.49, 1.7, 0.66], ["N", -2.5, -1.7, 0.66], ["Y", -1.14, -1.52, -2.72], ["Y", -1.14, 1.52, -2.73], ["N", 3.37, 0.0, 0.45], ["N", 0.12, 3.23, 1.11], ["N", 0.13, -3.24, 1.11]], "+1": [["N", 0.35, 0.07, -1.18], ["Al", -0.83, -1.84, 0.35], ["Al", -0.83, 1.85, 0.35], ["N", -2.42, -1.63, -0.56], ["N", -2.42, 1.65, -0.56], ["N", -1.33, -1.68, 2.15], ["N", -1.33, 1.7, 2.15], ["Al", 0.64, 0.02, -2.99], ["Al", 2.9, 0.01, 0.99], ["Y", -2.43, 0.01, -1.92], ["N", 2.34, -1.65, 1.59], ["N", 2.34, 1.68, 1.59], ["N", 0.29, -3.26, -0.39], ["N", 0.29, 3.28, -0.39], ["Al", -2.16, 0.01, 2.62], ["Y", 0.7, -1.59, 3.05]], "0": [["N", 1.29, 0.0, -0.27], ["Al", -0.85, -1.78, 0.74], ["Al", -0.85, 1.78, 0.74], ["Al", 0.61, 0.0, -2.24], ["Y", -2.42, 0.0, -1.34], ["Al", 2.64, 0.0, 1.22], ["N", -2.5, 1.7, -0.05], ["N", -2.5, -1.7, -0.05], ["N", 0.26, -3.28, 0.09], ["N", 0.26, 3.28, 0.09], ["N", -1.07, 0.0, -3.13], ["N", -1.31, -1.66, 2.58], ["N", -1.31, 1.66, 2.58], ["N", 1.41, -1.67, -2.62], ["N", 1.42, 1.67, -2.62], ["N", 2.3, 1.64, 2.06]], "-1": [["N", 1.39, 0.0, -0.12], ["Al", 0.55, 0.0, -1.99], ["Al", -0.82, -1.71, 0.87], ["Al", -0.82, 1.71, 0.88], ["Y", -2.34, 0.0, -1.18], ["Al", 2.62, 0.0, 1.34], ["N", -2.51, -1.7, 0.11], ["N", -2.51, 1.7, 0.11], ["N", -1.11, 0.0, -3.07], ["N", 1.38, -1.67, -2.47], ["N", 1.39, 1.68, -2.47], ["N", 0.26, -3.27, 0.25], ["N", 0.26, 3.28, 0.25], ["N", -1.32, -1.66, 2.73], ["N", -1.32, 1.66, 2.73], ["N", 2.31, 1.64, 2.23]], "-2": [["N", 1.49, 0.0, -0.18], ["Al", -0.78, 1.69, 0.83], ["Al", -0.78, -1.69, 0.82], ["Al", 0.61, 0.0, -1.95], ["Y", -2.25, -0.01, -1.15], ["Al", 2.6, 0.0, 1.28], ["N", -2.51, 1.71, 0.12], ["N", -2.51, -1.73, 0.12], ["N", -1.07, 0.0, -3.08], ["N", 0.29, 3.29, 0.24], ["N", 0.29, -3.29, 0.24], ["N", 1.41, 1.68, -2.5], ["N", 1.41, -1.69, -2.5], ["N", -1.29, -1.66, 2.71], ["N", -1.3, 1.66, 2.71], ["N", 2.35, 1.63, 2.23]]}}}, "notes": {"on all the methods": ["Charges from +4 to −2 were calculated, in a supercell of 72 atoms whose images lie 9.8 Å apart. There, at one mean-value k-point, away from Γ, VASP relaxed 179 defect structures with PBEsol, and then, with r²SCAN, the best at each charge that the defect held. A relaxation stops, often at its first step in the second functional, once it is predicted to gain under 4 meV more in the first or 8 meV in the second (16 after its first step), and that gain is counted. One that runs out of steps may have up to 50 meV left. The size correction (after Kumagai and Oba) uses a static permittivity of 9.7 to 11.6 by axis. Of the structures in PBEsol, 72 began from random places, at charges of +4, +2, +1, 0, −1 and −2, and three of these came to no usable end. Where PBEsol left other forms near the best there, the lowest few were relaxed in r²SCAN too. Last, ten in PBEsol began from the best structure of a nearby charge. That stage, with its finds carried to nearby charges, lowered the first supercell's own state by 0.14 eV at +2. Since the first supercell's size can decide between close structures, one more of them, at a charge of +4, was relaxed in r²SCAN in a larger one too. For the charge +4 such a structure lies 0.11 eV (3% of HSE06's gap) below the earlier choice there, and 0.03 eV below it in the first supercell. It takes that one's place in both cells. Unless it was supplied later, a structure that was replaced didn't go on to the hybrids, in which it could be the lower. After all that, two more structures were supplied, since other runs of ours suggested a lower state or a further stable charge. At +4 and +3 there were two that we had reached by relaxations, at this charge or others, from a structure that our searches by DFT had found for another guest in this crystal. Each was relaxed in r²SCAN in the first supercell and, if it was sound there, in the larger one, which decides. That lowered r²SCAN's own state by 0.67 eV at +4 and 0.82 eV at +3. Each form that we had reached so was also tried in PBEsol at any nearby charge where it seemed promising, and only the best were supplied.", "But for what was supplied, only its likeliest places and some random ones were calculated, so a lower one may have been missed.", "A guest that takes a host atom's site, and leaves that atom between the others, can count as this defect too, but the search often misses such forms. The values aren't compared with those of the two as separate defects, which may cost less.", "At a charge of +4 it has pushed one Y so far that it may have taken that atom's site, and left that atom as the interstitial. The two may then cost less apart.", "Only the nearest neighbours are listed, so longer bonds may be left out.", "Every value leaves out spin–orbit coupling, which in r²SCAN hardly changes the host's gap.", "The host was relaxed with its symmetry kept. On a coarser k-mesh that both codes took, VASP's gap with the supercell's PAW files differs from our DFT code's in HSE06 by −0.021 eV (−0.6%), and in DD-RSH-CAM by −0.032 eV (−0.8%).", "DD-RSH-CAM's share of exact exchange comes from the electronic permittivity in r²SCAN, and wasn't made self-consistent. Fitted to the screening in the random-phase approximation on r²SCAN's bands, its inverse range is 1.39 Å⁻¹.", "The search can still miss a lower structure. In 91 settled defects of a random sample, twelve further random starting structures at each charge that they held lowered the least energy at some Fermi level by over 0.1 eV in 11, in r²SCAN's first supercell. The median of those falls was 0.4 eV (17% of the gap), and the largest 1.9 eV. Counting unstable charges too, 27 of 424 states fell by over 0.1 eV. This record's values include no such further random structures.", "At a charge of +2, the stage with random starts replaced the search's earlier state, for a gain of under 0.5 eV. That earlier state didn't go on to any larger supercell or hybrid, where it could be the lower. ", "To scale any error here, 0.1 eV is 2.7% of this crystal's gap in HSE06. The tests and other runs of ours that the methods' notes cite mostly used earlier builds of the programs."], "on r²SCAN": ["Aligned by the mean electrostatic potential, HSE06's valence-band top lies 0.67 eV below r²SCAN's, and its conduction-band bottom 0.05 eV above r²SCAN's, whose gap is 2.99 eV with the supercell's settings. Unless it is said below, a deep level stays put while those edges move, so its depth changes by that edge's shift.", "With r²SCAN, VASP also relaxed the states that are stable or nearly so in a larger supercell, of 144 atoms whose images lie 12.4 Å apart, and corrected them likewise. That changed their energies by +0.67 eV at +4, +0.29 eV at +3, −0.18 eV at +2, −0.18 eV at +1, +0.01 eV at 0, +0.13 eV at −1 and +0.25 eV at −2. The results include those changes, while the structures and the relaxation that follows a capture are the first cell's. Any other charge takes the change of the nearest one that was repeated, or of that one's earlier structure where the larger cell chose another. Counting from the valence-band top, and with the structures that the larger cell chose, the first cell alone gave (+4/+2) at 1.51 eV; (+2/+1) at 1.83 eV; (+1/0) at 2.27 eV; (0/−1) at 2.49 eV; (−1/−2) at 2.98 eV. A still larger cell might move (+4/+2), (+1/0), (0/−1), (−1/−2) and the formation energy by up to as much again, either way.", "The level (+4/+2) takes more than one electron at once (negative U), and there the charge +3 lies 0.41 eV higher.", "At a charge of +2, it has 2 N at 1.33 to 1.37 Å, and one Al atom has moved 1.0 Å away from it. At a charge of +1, with one unpaired electron and 51% of the atoms' spin on one N, it has 1 N at 1.23 Å, and one Al atom has moved 0.9 Å away from it. At a charge of +4, it has 3 N at 1.37 to 1.45 Å, and one Y atom has moved 2.2 Å away from it. At a charge of 0, with two unpaired electrons and 68% of the atoms' spin on one N and one C, it has 1 N at 1.32 Å, and one N atom has moved 1.1 Å away from it. At a charge of −1, with one unpaired electron and 66% of the atoms' spin on one N and one C, it has 1 N at 1.40 Å, and one N atom has moved 1.2 Å away from it.", "At a charge of +2 the defect can capture an electron from the conduction-band bottom, which frees 1.88 eV. The atoms then rearrange, by 13.2 amu^½ Å in mass-weighted distance, and give 1.52 eV to phonons, so the emission peaks at 0.36 eV. Of that relaxation, 0.25 eV is the correction for the cell's size, mostly for the ions' polarisation beyond it. The motion and its forces are only those within the cell. An atom moves by 1.5 Å or more, even to the nearest copy of the final structure. Any error in HSE06's gap passes into these energies. So this capture's relaxation probably includes a step from one well to another, which one pair of parabolas doesn't describe, and no phonon energy, Huang–Rhys factor, barrier or width is given. By these energies so much of what the capture frees goes to phonons that it would hardly give light, so its peak is only for information. In our tests of an earlier version of this method in GaN, emission peaks were 0.15 to 0.9 eV too low, or 4 to 26% of its gap.", "With the Fermi level less than 0.81 eV above the valence-band top its energy is below zero, so it would form until it had pushed the Fermi level back.", "The size correction reaches 2.8 eV in the first supercell, so the energy at a charge of +4 and +3 is less sure. The charge 0 is stable by only 0.08 eV, which is within this method's error, so it may not be stable at all. Its structure at a charge of −2 isn't described here, and may differ by bonds that are broken or made. HSE06 often makes so wide a gap too narrow, by a few tenths of an eV or, in the widest, by over 2 eV, so levels may lie further from one edge or both than is given, and one just inside the true gap may be missed. The edges' error also passes into the formation energies of charged states, and of those with a shallow or localised carrier.", "The chemical potentials rest on energies at 0 K in r²SCAN, by our DFT code, of the elements, the host and any competing phases, each relaxed within its symmetry and searched for lower magnetic states in small cells. Those phases were picked from lists of known and predicted crystals by earlier calculations and learned potentials' estimates, so one may have been missed. Unmeasured cells that seem to be only the host with a little of the guest weren't counted."], "on HSE06": ["Our DFT code then relaxed the perfect cell and nine of the defect's structures in HSE06, on the same lattice. The perfect cell's atoms moved by up to 0.01 Å, which gained 0.02 eV, and the defect's structures were given the same moves beforehand. The valence-band top and the gap of 3.73 eV are HSE06's by our DFT code for the crystal's own cell, whose atoms were relaxed likewise, but on a k-mesh and with its symmetry kept. That widened the gap by 0.02 eV.", "At each structure's end our DFT code searched for a lower electronic state, with the net spin free. The atoms were held in that search, so it can miss a state that is lower only once they have moved. For the states that count it found none more than 0.03 eV lower.", "Last, this hybrid relaxed the defect straight from each supplied structure. At +4 and +3 that gave the state that counts, whose gain on relaxing is from there.", "With r²SCAN, VASP also relaxed the states that are stable or nearly so in a larger supercell, of 144 atoms whose images lie 12.4 Å apart, and corrected them likewise. That changed their energies by +0.67 eV at +4, +0.29 eV at +3, −0.18 eV at +2, −0.18 eV at +1, +0.01 eV at 0, +0.13 eV at −1 and +0.25 eV at −2. HSE06 wasn't run in that cell, and its energies at those charges are given the same changes. A still larger cell might move a level by up to as much again, either way. Any other charge takes the change of the nearest one that was repeated, or of that one's earlier structure where the larger cell chose another.", "As the Fermi level rises through the gap, the defect's charge goes from +4 to +2, then +1, then 0, then −1, then −2. (+4/+2) lies 1.20 eV above the valence-band top and 2.53 eV below the conduction-band bottom. It takes more than one electron at once (negative U), and there the charge +3 lies 0.40 eV higher. (+2/+1) lies 1.85 eV above the valence-band top and 1.88 eV below the conduction-band bottom. (+1/0) lies 2.53 eV above the valence-band top and 1.20 eV below the conduction-band bottom. (0/−1) lies 2.57 eV above the valence-band top and 1.16 eV below the conduction-band bottom. (−1/−2) lies 3.02 eV above the valence-band top and 0.71 eV below the conduction-band bottom.", "Counting from the valence-band top, the study from r²SCAN's energies, in HSE06's gap of 3.71 eV on r²SCAN's structure, has (+4/+2) at 1.08 eV; (+2/+1) at 1.83 eV; (+1/0) at 2.46 eV; (0/−1) at 2.62 eV; (−1/−2) at 3.10 eV.", "At a charge of +2, it has 2 N at 1.33 to 1.36 Å, and one Al atom has moved 1.0 Å away from it. At a charge of +1, with one unpaired electron and 63% of the atoms' spin on one N and one C, it has 1 N at 1.23 Å, and one Al atom has moved 0.9 Å away from it. At a charge of +4, it has 3 N at 1.37 to 1.44 Å, and one Y atom has moved 2.2 Å away from it. At a charge of 0, with two unpaired electrons and 60% of the atoms' spin on one N and one C, it has 1 N at 1.32 Å, and one N atom has moved 1.1 Å away from it. At a charge of −1, with one unpaired electron and 61% of the atoms' spin on one N and one C, it has 1 N at 1.40 Å, and one N atom has moved 1.2 Å away from it.", "The defect's own relaxation in HSE06 gained 0.02 eV at +4, 0.01 eV at +3, 0.02 eV at +2, 0.02 eV at +1, 0.01 eV at 0, 0.01 eV at −1 and 0.01 eV at −2.", "At a charge of +2 the defect can capture an electron from the conduction-band bottom, which frees 1.88 eV. The atoms then rearrange, by 13.2 amu^½ Å in mass-weighted distance, and give 1.53 eV to phonons, so the emission peaks at 0.35 eV. Of that relaxation, 0.25 eV is the correction for the cell's size, mostly for the ions' polarisation beyond it. The motion and its forces are only those within the cell. An atom moves by 1.5 Å or more, even to the nearest copy of the final structure. Any error in HSE06's gap passes into these energies. So this capture's relaxation probably includes a step from one well to another, which one pair of parabolas doesn't describe, and no phonon energy, Huang–Rhys factor, barrier or width is given. By these energies so much of what the capture frees goes to phonons that it would hardly give light, so its peak is only for information. This hybrid's light, as it's calculated here, wasn't checked against measurement.", "The charge 0 is stable by only 0.02 eV, which is within this method's error, so it may not be stable at all. HSE06 often makes so wide a gap too narrow, by a few tenths of an eV or, in the widest, by over 2 eV, so levels may lie further from one edge or both than is given, and one just inside the true gap may be missed.", "The search can miss holes that are trapped on separate anions, and the hybrid was given a further start for them only where its notes say so, on one choice of atoms. So a state with several holes may lie lower than any here, by some tenths of an eV or more, which would move or add levels on the valence band's side."], "on DD-RSH-CAM": ["Our DFT code then relaxed the perfect cell and nine of the defect's structures in DD-RSH-CAM, on the same lattice. The perfect cell's atoms moved by up to 0.01 Å, which gained 0.03 eV, and the defect's structures were given the same moves beforehand. The valence-band top and the gap of 4.26 eV are DD-RSH-CAM's by our DFT code for the crystal's own cell, whose atoms were relaxed likewise, but on a k-mesh and with its symmetry kept. That widened the gap by 0.04 eV. DD-RSH-CAM's share of exact exchange falls from 100% at short range to 20% at long range, which is the inverse of the crystal's electronic permittivity, and is half way between at 0.3 Å.", "At each structure's end our DFT code searched for a lower electronic state, with the net spin free. The atoms were held in that search, so it can miss a state that is lower only once they have moved. For the states that count it found none more than 0.03 eV lower.", "Last, this hybrid relaxed the defect straight from each supplied structure. At +4 and +3 that gave the state that counts, whose gain on relaxing is from there.", "With r²SCAN, VASP also relaxed the states that are stable or nearly so in a larger supercell, of 144 atoms whose images lie 12.4 Å apart, and corrected them likewise. That changed their energies by +0.67 eV at +4, +0.29 eV at +3, −0.18 eV at +2, −0.18 eV at +1, +0.01 eV at 0, +0.13 eV at −1 and +0.25 eV at −2. DD-RSH-CAM wasn't run in that cell, and its energies at those charges are given the same changes. A still larger cell might move a level by up to as much again, either way. Any other charge takes the change of the nearest one that was repeated, or of that one's earlier structure where the larger cell chose another.", "As the Fermi level rises through the gap, the defect's charge goes from +4 to +2, then +1, then 0, then −1, then −2. (+4/+2) lies 1.72 eV above the valence-band top and 2.54 eV below the conduction-band bottom. It takes more than one electron at once (negative U), and there the charge +3 lies 0.46 eV higher. (+2/+1) lies 2.13 eV above the valence-band top and 2.13 eV below the conduction-band bottom. (+1/0) lies 3.11 eV above the valence-band top and 1.15 eV below the conduction-band bottom. (0/−1) lies 3.12 eV above the valence-band top and 1.14 eV below the conduction-band bottom. (−1/−2) lies 3.56 eV above the valence-band top and 0.70 eV below the conduction-band bottom.", "Counting from the valence-band top, the study from r²SCAN's energies, in HSE06's gap of 3.7 eV, has (+4/+2) at 1.08 eV; (+2/+1) at 1.83 eV; (+1/0) at 2.46 eV; (0/−1) at 2.62 eV; (−1/−2) at 3.10 eV. That puts (+4/+2) 2.63 eV, (+2/+1) 1.88 eV, (+1/0) 1.25 eV, (0/−1) 1.09 eV and (−1/−2) 0.61 eV below HSE06's conduction-band bottom.", "At a charge of +2, it has 2 N at 1.33 to 1.36 Å, and one Al atom has moved 1.1 Å away from it. At a charge of +1, with one unpaired electron and 65% of the atoms' spin on one N and one C, it has 1 N at 1.22 Å, and one Al atom has moved 1.0 Å away from it. At a charge of +4, it has 3 N at 1.36 to 1.43 Å, and one Y atom has moved 2.2 Å away from it. At a charge of 0, with two unpaired electrons and 61% of the atoms' spin on one N and one C, it has 1 N at 1.31 Å, and one N atom has moved 1.1 Å away from it. At a charge of −1, with one unpaired electron and 64% of the atoms' spin on one N and one C, it has 1 N at 1.39 Å, and one N atom has moved 1.2 Å away from it.", "The defect's own relaxation in DD-RSH-CAM gained 0.05 eV at +4, 0.03 eV at +3, 0.03 eV at +2, 0.04 eV at +1, 0.02 eV at 0, 0.02 eV at −1 and 0.02 eV at −2.", "At a charge of +1 the defect can capture a hole from the valence-band top, which frees 2.13 eV. The atoms then rearrange, by 13.3 amu^½ Å in mass-weighted distance, and give 0.99 eV to phonons, so the emission peaks at 1.14 eV. Of that relaxation, 0.15 eV is the correction for the cell's size, mostly for the ions' polarisation beyond it. The motion and its forces are only those within the cell. An atom moves by 1.5 Å or more, even to the nearest copy of the final structure. Any error in DD-RSH-CAM's gap passes into these energies. So this capture's relaxation probably includes a step from one well to another, which one pair of parabolas doesn't describe, and no phonon energy, Huang–Rhys factor, barrier or width is given. This hybrid's light, as it's calculated here, wasn't checked against measurement.", "The charge 0 is stable by only 0.01 eV, which is within this method's error, so it may not be stable at all.", "The search can miss holes that are trapped on separate anions, and the hybrid was given a further start for them only where its notes say so, on one choice of atoms. So a state with several holes may lie lower than any here, by some tenths of an eV or more, which would move or add levels on the valence band's side."]}, "run_times": ["HSE06 single point, with a search for lower states, in our DFT code, 2 runs (72 to 73 atoms): 175 to 463 s each on 8 vCPUs (AMD EPYC, Intel Xeon).", "HSE06 relaxation, with a search for lower states, in our DFT code, 8 runs (72 to 73 atoms): 117 to 1,234 s each on 8 vCPUs (AMD EPYC, Intel Xeon).", "HSE06 band edges of the host in our DFT code (8 atoms): 15 s on 16 vCPUs (AMD EPYC).", "HSE06 relaxation of the host's own cell in our DFT code (8 atoms): 34 s on 8 vCPUs (AMD EPYC).", "HSE06 band edges of the host in our DFT code (8 atoms): 35 s on 8 vCPUs (Intel Xeon).", "DD-RSH-CAM single point, with a search for lower states, in our DFT code, 2 runs (72 to 73 atoms): 261 to 297 s each on 8 vCPUs (AMD EPYC, Intel Xeon).", "DD-RSH-CAM relaxation, with a search for lower states, in our DFT code, 8 runs (72 to 73 atoms): 179 to 2,640 s each on 8 vCPUs (AMD EPYC, Intel Xeon).", "DD-RSH-CAM band edges of the host in our DFT code (8 atoms): 25 s on 16 vCPUs (AMD EPYC).", "DD-RSH-CAM relaxation of the host's own cell in our DFT code (8 atoms): 42 s on 8 vCPUs (AMD EPYC).", "DD-RSH-CAM band edges of the host in our DFT code (8 atoms): 39 s on 8 vCPUs (AMD EPYC).", "HSE06 relaxation, with a search for lower states, in our DFT code, 2 runs (73 atoms): 15 to 20 s each on one H100.", "DD-RSH-CAM relaxation, with a search for lower states, in our DFT code, 2 runs (73 atoms): 26 to 35 s each on one H100.", "HSE06 single point of a reference in our DFT code (4 atoms): 26 s on 8 vCPUs (AMD EPYC).", "r²SCAN single point, with a search for lower states, in our DFT code, 7 runs (72 to 73 atoms): 29 to 110 s each on 8 vCPUs (AMD EPYC, AMD EPYC 9755, Intel Xeon).", "r²SCAN single point of a reference in our DFT code (4 atoms): 4 s on 8 vCPUs (AMD EPYC).", "G₀W₀ of the host in our DFT code (8 atoms): 34 s on 16 vCPUs (Intel Xeon).", "G₀W₀ of a doped supercell in our DFT code, 3 runs (73 atoms): 34 to 99 s each on 16 vCPUs (AMD EPYC 9755, Intel Xeon)."]}